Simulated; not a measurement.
{"formula": "Sr3MgCoO6", "space_group": "C2/c", "property": "dielectric response", "method": {"name": "r²SCAN+U (U = 2.3 eV on Co) finite displacements for the vibrations and the Born charges, by forces and Berry phases, and HSE06 perturbation theory for the electronic permittivity, at 0 K, in its magnetic order", "program": "dft", "known_error": "In our tests of this method on magnetic insulators in which HSE06 gave a value, most of them with a U, the electronic permittivity was typically 5% from the measured one (12 crystals, whose mean errors reached 10%), and the static one typically 7% (15, many measured at room temperature, whose mean errors reached 21%)."}, "notes": ["Perturbation theory here doesn't take r²SCAN with spin, so the electronic permittivity is HSE06's, on the same structure.", "The indices and the reflectance, at normal incidence, hold well below the gap and above the vibrations, and the polarisability is by Clausius and Mossotti's relation. A single permittivity is a mean over directions, and the single index and the reflectance follow from the mean electronic permittivity. The principal indices are listed lowest first, and the birefringence is their spread.", "Tensors have x along a and y in the plane of a and b, and a Born tensor is that of the atom at its site's listed position, with a row for each direction of the field. An element's sites are numbered in the structure's order.", "The listed frequencies are harmonic, at Γ and transverse, with each degenerate set given once. Stability away from Γ wasn't calculated.", "The remaining notes are on the crystal's structure and ground state.", "The crystal's structure is within 0.1 Å of space group R-3c.", "In our tests on oxides, the gap in r²SCAN with a U missed measured ones by 0.5 eV on average, and was about as often too wide as too narrow.", "r²SCAN+U can choose the wrong magnetic order, or give one to a crystal that really has none.", "With a U, an order of the d orbitals can distort a crystal far more than it really does."], "caution": "The crystal's structure or ground state is in some doubt; see the notes after the results.", "values": {"static_permittivity": 12.1, "electronic_permittivity": 4.24, "ionic_permittivity": 7.86, "refractive_index": 2.06, "principal_refractive_indices": [2.043, 2.046, 2.088], "birefringence": 0.045, "reflectance_below_the_gap": 0.12, "electronic_polarisability_Å3_per_formula_unit": 17.5, "static_permittivity_tensor": [[12.2, 0, -0.1], [0, 12.2, 0], [-0.1, 0, 11.8]], "electronic_permittivity_tensor": [[4.3, 0, 0.09], [0, 4.19, 0], [0.09, 0, 4.24]], "born_charges_e": [{"site": "Sr1", "mean": 2.62, "tensor": [[2.92, 0, -0.41], [0, 2.66, 0], [-0.42, 0, 2.29]]}, {"site": "Sr2", "mean": 2.62, "tensor": [[2.23, 0.2, -0.18], [0.21, 2.88, 0.34], [-0.17, 0.29, 2.76]]}, {"site": "Mg", "mean": 1.83, "tensor": [[2.38, 0, 0.9], [0, 1.21, 0], [0.89, 0, 1.91]]}, {"site": "Co", "mean": 2.67, "tensor": [[3.0, 0.05, 0.06], [0.04, 2.6, 0.1], [0.14, 0.11, 2.39]]}, {"site": "O1", "mean": -2.07, "tensor": [[-2.78, 0.71, 0.33], [0.55, -1.88, -0.08], [0.1, -0.12, -1.55]]}, {"site": "O2", "mean": -2.07, "tensor": [[-2.01, -0.71, -0.25], [-0.58, -2.53, -0.32], [-0.25, -0.54, -1.67]]}, {"site": "O3", "mean": -2.04, "tensor": [[-1.58, 0.07, -0.17], [-0.1, -1.7, 0.48], [0.03, 0.47, -2.84]]}], "infrared_active_frequencies_cm-1": [127, 127, 130, 171, 172, 173, 176, 209, 212, 219, 221, 267, 276, 285, 288, 305, 354, 364, 372, 401, 403, 409, 411, 442, 446, 475, 483, 497, 506, 527, 536, 538, 545], "permittivity_that_each_adds": [0.0, 0.01, 0.04, 0.66, 0.09, 0.08, 0.0, 0.82, 1.28, 0.64, 1.08, 0.0, 0.01, 0.01, 0.04, 0.01, 0.0, 0.36, 1.03, 0.03, 0.01, 0.02, 0.01, 0.18, 0.15, 0.07, 0.21, 0.24, 0.29, 0.01, 0.21, 0.0, 0.26], "other_optical_frequencies_cm-1": [122, 123, 131, 132, 147, 151, 181, 183, 187, 220, 226, 230, 234, 246, 253, 312, 315, 345, 374, 388, 430, 434, 441, 448, 461, 485, 507, 511, 599, 608], "highest_polar_longitudinal_frequency_cm-1": 639}, "structure": {"cell": {"a": 9.005, "b": 9.539, "c": 6.595, "beta": 94.61}, "sites": [["Sr", "4e", 0, 0.1153, 0.25], ["Sr", "8f", 0.1832, 0.4325, 0.3844], ["Mg", "4e", 0, 0.7488, 0.25], ["Co", "4c", 0.25, 0.25, 0], ["O", "8f", 0.0681, 0.3442, 0.038], ["O", "8f", 0.13, 0.0935, 0.9116], ["O", "8f", 0.223, 0.3138, 0.722]], "relaxed_in": "r²SCAN+U (U = 2.3 eV on Co)", "starting_structure": "a guess, made by putting other elements into another crystal's structure, and relaxing or resizing it with learned potentials"}, "ground_state": {"method": "r²SCAN+U", "program": "dft", "energy_above_hull_meV_per_atom": 0, "magnetic_order": "ferromagnetic", "kind_of_order_is_decided_in_this_method": false}, "notes_on_the_results": {"notes": ["Of the 7.86 that the ions add to the mean permittivity, 1.28 comes from the vibration at 212 cm⁻¹ (kinetic energy 41% O, 34% Co and 23% Sr), 1.08 from that at 221 cm⁻¹ (45% Sr, 34% O and 16% Co) and 1.03 from that at 372 cm⁻¹ (50% Mg and 48% O). The lowest vibration that adds 0.1 or more is at 171 cm⁻¹ (46% Sr, 22% Co, 18% O and 13% Mg), and adds 0.66. The polar vibrations' mean frequency, weighted by what each adds and taken over inverse squares, is 246 cm⁻¹.", "The lowest optical vibration's kinetic energy is 99% Sr, and the highest one's 100% O.", "The structure's symmetry forbids piezoelectricity.", "For comparison, the crystal was relaxed again and calculated wholly in PBEsol, with a U of 3.32 eV on Co. Its volume there is 1.8% smaller. Its gap on the k-mesh is then 1.29 eV. That gives a mean electronic permittivity of 5.05 and a static one of 13.4, with the lowest vibration at 121 cm⁻¹. That relaxation, and any run in PBEsol with phonons or Berry phases, count in this record's times, but not in its values.", "The remaining notes are on the crystal's structure and ground state.", "The crystal's relaxation began in space group R-3c with 22 atoms in the primitive cell, and didn't keep that symmetry.", "The magnetic order is undecided, since the lowest states are too close to rank with confidence.", "The gap depends on the order: in r²SCAN+U and on the same k-points, another state, with opposed spins and no net moment, has a gap that is 0.15 eV wider."]}, "run_times": {"this_property": ["r²SCAN+U finite-difference Γ-point phonons with their ground state (22 atoms, 54 k-points, spin-polarised): 20 min on 16 vCPUs (Intel Xeon).", "r²SCAN+U single point with Berry-phase polarisation, 34 runs (22 atoms, 5×5×5 k-mesh, spin-polarised): 26 s to 2.5 min each on 16 vCPUs, summing to 41 min.", "HSE06 single point (22 atoms, 16 k-points, spin-polarised): 5.8 min on 16 vCPUs (Intel Xeon).", "HSE06 DFPT permittivity and Born charges with their ground state (22 atoms, 16 k-points, further k-points of its own for the field's response, spin-polarised): 7.4 min on 32 vCPUs (Intel Xeon).", "PBEsol+U single point, 4 runs (22 atoms, spin-polarised): from 11 s (24 k-points, light settings) to 20 s (36 k-points) on 4 vCPUs (AMD EPYC), summing to 63 s.", "PBEsol+U search for the lowest filling of the orbitals, 2 runs (22 atoms, 12 k-points, spin-polarised, light settings): 15 s to 3.4 min each on 4 vCPUs (AMD EPYC).", "PBEsol+U relaxation, 2 runs (22 atoms, spin-polarised): 17 s (36 k-points, 6 steps) and 26 s (144 k-points, 2 steps) on 16 vCPUs (AMD EPYC).", "PBEsol+U single point with band energies, 2 runs (22 atoms, 144 k-points, spin-polarised): 24 s (bands at 57 k-points) and 35 s (bands at 91 k-points) on 16 vCPUs (AMD EPYC).", "PBEsol+U DFPT Γ-point phonons, permittivity and Born charges with their ground state (22 atoms, 96 k-points, 384-point k-mesh for the field's response in a reduced basis, spin-polarised): 60 min on 16 vCPUs (Intel Xeon).", "Together these used 39 vCPU-hours."]}}